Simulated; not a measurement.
{"formula": "Cu2Si", "space_group": "Cmmm", "property": "relaxed structure and formation energy", "method": {"name": "r²SCAN", "program": "dft", "known_error": "On alloys and other crystals with few anions or none in our tests, it missed measured formation enthalpies by 0.05 eV per atom and volumes by 1.5% on average. Its competing phases and elements may have used any of our builds. Put on one zero, their energies agreed within 0.13 meV per atom in nine of ten, but about one magnetic run in fifty ended in another state."}, "notes": ["A learned potential took the relaxation's first steps, and DFT finished it. No distortion of lower symmetry was looked for, except any that an order of spins or orbitals brings, so the crystal may be unstable against one.", "The hull is built from a list of measured and predicted phases of these elements, in the same method. Most of those were relaxed by a learned potential and then loosely by DFT, which in a few left the potential's cell as it was.", "In our tests the cohesive energies of 22 transition metals missed by 0.4 eV per atom on average, and a compound carries its elements' errors in proportion.", "The states at the Fermi level are averaged over about 0.1 eV.", "A label such as Cu1 counts that element's sites, in the structure's order.", "The formation energy is relative to fcc Cu and diamond Si."], "caution": "Some of these results are doubtful; see the notes after them.", "structure": {"cell": {"a": 3.583, "b": 10.948, "c": 3.643}, "sites": [["Cu", "2a", 0, 0, 0], ["Cu", "2c", 0.5, 0, 0.5], ["Cu", "4i", 0, 0.331, 0], ["Si", "4j", 0, 0.1638, 0.5]], "relaxed_in": "r²SCAN", "before_relaxation": {"source": "a calculated one from the Alexandria database", "space_group": "Cmmm", "cell": {"a": 3.637, "b": 11.082, "c": 3.668}, "sites": [["Cu", "2a", 0, 0, 0], ["Cu", "2c", 0.5, 0, 0.5], ["Cu", "4i", 0, 0.3306, 0], ["Si", "4j", 0, 0.1629, 0.5]]}}, "values": {"formation_energy_eV_per_atom": 0.038, "energy_above_hull_meV_per_atom": 105, "cohesive_energy_eV_per_atom": 4.11, "band_gap_eV": 0.0, "states_at_fermi_level_per_eV_per_atom": 0.26, "unenhanced_sommerfeld_coefficient_mJ_per_K2_per_mol_of_atoms": 0.6, "density_g_per_cm3": 7.21, "volume_Å3_per_atom": 11.91, "magnetic_order": "none", "dimensions_of_bonding": 3, "is_polar": false, "nearest_neighbours_Å": {"Cu–Cu": 2.52, "Cu–Si": 2.53}, "neighbours": {"Cu1": "8 Cu (4 at 2.55 and 4 at 2.58 Å) and 4 Si at 2.56 Å [cuboctahedron]", "Cu2": "4 Si at 2.53 Å and 8 Cu (4 at 2.55 and 4 at 2.60 Å) [cuboctahedron]", "Cu3": "6 Cu (2 at 2.52, 2 at 2.58 and 2 at 2.60 Å) and 6 Si (4 at 2.56 and 2 at 2.58 Å) [cuboctahedron]", "Si": "10 Cu (2 at 2.53, 6 at 2.56 and 2 at 2.58 Å) and 2 Si at 2.60 Å [cuboctahedron]"}, "lowest_mixture_of_other_formulas": [{"formula": "Cu4Si", "space_group": "P2_13", "share_of_atoms": 0.833, "formation_energy_eV_per_atom": -0.081, "structure_is_from": "our own calculations"}, {"formula": "Si", "share_of_atoms": 0.167}], "energy_above_that_mixture_meV_per_atom": 105}, "notes_on_the_results": {"notes": ["Another structure of this formula, one from Alexandria in space group P-62m, lies 9 meV per atom below the crystal. That structure has a formation energy of 0.029 eV per atom and 12.0 Å³ per atom, and is listed with 9 atoms in its primitive cell. On its own mesh of k-points, that structure's gap is zero in r²SCAN.", "No lower state came from starting with parallel spins."]}, "run_times": {"relaxation_and_ground_state": ["The learned potential PET-MAD, first guess at the structure, which DFT may not use (6 atoms): 14 s on 4 vCPUs (Intel Xeon).", "r²SCAN single point, 5 runs (6 atoms): from 7 s (480 k-points, light settings) to 16 s (1,200 k-points) on 4 vCPUs, summing to 52 s.", "r²SCAN relaxation (6 atoms, 540 k-points, 6 steps): 20 s on 4 vCPUs (Intel Xeon).", "r²SCAN relaxation (6 atoms, 1,200 k-points, 5 steps): 8 s on 16 vCPUs (AMD EPYC).", "r²SCAN single point with band energies (6 atoms, 648 k-points, bands at 485 k-points): 6 s on 16 vCPUs (AMD EPYC).", "Together these used 9.5 vCPU-minutes."]}}